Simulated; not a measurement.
{"series": "the step H in the O vacancy + H on a nearby anion → the vacancy + H₂, in a cell of charge +2, at the O vacancy of amorphous InGaZnO₄ in a stack of amorphous SiO₂ on amorphous InGaZnO₄, by its depth at interface 2, amorphous InGaZnO₄ over amorphous SiO₂", "what_changes": "its depth, and with it the local bonds and strain, which differ from site to site", "about": "These values are gathered from the members' own records, and the series may have further members that aren't given here. A pair of members is compared in the methods that have both. The methods disagree on it if two put it in opposite orders, each by more than any stated margin, and it's otherwise too close to tell if one is within that margin. Signs are counted likewise. A percentage is null where the mean size is within the margin. Agreement between methods doesn't show that they're right.", "quantities": [{"quantity": "the barrier from the start, in eV", "methods_and_checks": ["Plane-wave PAW DFT, with waves that fade out about a cutoff of 510 eV and end at 561, the one k-point (¼, ¼, ¼) and 0.01 eV of Gaussian smearing. A learned potential proposed each route, and r²SCAN and HSE06 each relaxed its ends and its elastic band, unless a member's note says otherwise. The other hybrids are single points on HSE06's path, and the other functionals on r²SCAN's. Each member has its own lowest route, so the partner atoms can differ, as well as what the series changes. A route has a start and an end. Each is this route's own local minimum, with the reactants or the products side by side, and their lowest form can lie well under it. Against 10 measured activation energies of H₂'s reaction with dangling bonds and of the H's loss, with zero-point terms, HSE06 was 0.35 eV off on average (16% of their size). That missed our marks, but beat predicting no change between like cases. The others' mean misses were: HISS 0.36 eV (17%), r²SCAN 0.39 eV (18%). At the Si and Ge of a channel, its barriers counted from H₂ in the gas were on average 0.33 eV too low (21%), and its energies to free an H atom 0.48 eV too high (18%). Some of the measured barriers count from H₂ dissolved in the oxide, which could move that first error by 0.1 eV (6%) either way. Those are all in Si, SiGe, SiC or SiO₂, and no other material's, passivant's or step's energy was checked."], "members": [{"member": "at a depth of 1.2 Å (O92, which was bonded to three In)", "note": "In HSE06 and r²SCAN the step between the relaxed ends differs from its name, as O90–Si152 also forms. In HSE06 the program warned that an end may lie above its minimum, which would make the barrier from it too low. In HSE06 and r²SCAN an atom over 5 Å away moves by over 0.4 Å between the ends, so the energies may include a change in the stack itself. In HSE06 the path passes a well of at least 0.78 eV, so it is more than one step, and only one of its tops was climbed. In HSE06 the path dips at least 0.55 eV under its end on that side of the top, so the barrier from that dip is higher. In r²SCAN another route's start, with the reactants placed otherwise, lies 1.10 eV under this one's, so the barrier from there is that much higher. The two paths differ in whether In23–O185, Ga6–O81 and Zn55–O189 change, so some of the functionals' spread may come from that.", "HSE06": 0.88, "HISS": 0.92}, {"member": "at a depth of 2.2 Å (O134, which was bonded to two Zn and one Ga)", "note": "In r²SCAN another route's start, with the reactants placed otherwise, lies 0.13 eV under this one's, so the barrier from there is that much higher.", "HSE06": 1.13, "HISS": 1.23, "r²SCAN": 1.11}, {"member": "at a depth of 3.1 Å (O204, which was bonded to one Ga, one In and one Zn)", "note": "In HSE06 and r²SCAN the end's H₂ is stretched, so it is bound to the site and not free. In HSE06 and r²SCAN the end lies under 0.03 eV below the top, and so is hardly a minimum. In r²SCAN another route's start, with the reactants placed otherwise, lies 0.31 eV under this one's, so the barrier from there is that much higher.", "HSE06": 1.1, "HISS": 1.18, "r²SCAN": 0.95}, {"member": "at a depth of 6.3 Å (O192, which was bonded to two In and two Zn)", "note": "In HSE06 and r²SCAN the end lies under 0.03 eV below the top, and so is hardly a minimum. In r²SCAN another route's start, with the reactants placed otherwise, lies 0.07 eV under this one's, so the barrier from there is that much higher.", "HISS": 0.72, "r²SCAN": 0.64}]}, {"quantity": "the reverse barrier, in eV", "methods_and_checks": ["Plane-wave PAW DFT, with waves that fade out about a cutoff of 510 eV and end at 561, the one k-point (¼, ¼, ¼) and 0.01 eV of Gaussian smearing. A learned potential proposed each route, and r²SCAN and HSE06 each relaxed its ends and its elastic band, unless a member's note says otherwise. The other hybrids are single points on HSE06's path, and the other functionals on r²SCAN's. Each member has its own lowest route, so the partner atoms can differ, as well as what the series changes. A route has a start and an end. Each is this route's own local minimum, with the reactants or the products side by side, and their lowest form can lie well under it. Against 10 measured activation energies of H₂'s reaction with dangling bonds and of the H's loss, with zero-point terms, HSE06 was 0.35 eV off on average (16% of their size). That missed our marks, but beat predicting no change between like cases. The others' mean misses were: HISS 0.36 eV (17%), r²SCAN 0.39 eV (18%). At the Si and Ge of a channel, its barriers counted from H₂ in the gas were on average 0.33 eV too low (21%), and its energies to free an H atom 0.48 eV too high (18%). Some of the measured barriers count from H₂ dissolved in the oxide, which could move that first error by 0.1 eV (6%) either way. Those are all in Si, SiGe, SiC or SiO₂, and no other material's, passivant's or step's energy was checked."], "members": [{"member": "at a depth of 1.2 Å (O92, which was bonded to three In)", "note": "In HSE06 and r²SCAN the step between the relaxed ends differs from its name, as O90–Si152 also forms. In HSE06 the program warned that an end may lie above its minimum, which would make the barrier from it too low. In HSE06 and r²SCAN an atom over 5 Å away moves by over 0.4 Å between the ends, so the energies may include a change in the stack itself. In HSE06 the path passes a well of at least 0.78 eV, so it is more than one step, and only one of its tops was climbed. In HSE06 the path dips at least 0.55 eV under its end on that side of the top, so the barrier from that dip is higher. In r²SCAN another route's start, with the reactants placed otherwise, lies 1.10 eV under this one's, so the barrier from there is that much higher. The two paths differ in whether In23–O185, Ga6–O81 and Zn55–O189 change, so some of the functionals' spread may come from that."}, {"member": "at a depth of 2.2 Å (O134, which was bonded to two Zn and one Ga)", "note": "In r²SCAN another route's start, with the reactants placed otherwise, lies 0.13 eV under this one's, so the barrier from there is that much higher.", "HSE06": 0.11, "r²SCAN": 0.09}, {"member": "at a depth of 3.1 Å (O204, which was bonded to one Ga, one In and one Zn)", "note": "In HSE06 and r²SCAN the end's H₂ is stretched, so it is bound to the site and not free. In HSE06 and r²SCAN the end lies under 0.03 eV below the top, and so is hardly a minimum. In r²SCAN another route's start, with the reactants placed otherwise, lies 0.31 eV under this one's, so the barrier from there is that much higher.", "HSE06": 0.01, "HISS": 0.02, "r²SCAN": 0.01}, {"member": "at a depth of 6.3 Å (O192, which was bonded to two In and two Zn)", "note": "In HSE06 and r²SCAN the end lies under 0.03 eV below the top, and so is hardly a minimum. In r²SCAN another route's start, with the reactants placed otherwise, lies 0.07 eV under this one's, so the barrier from there is that much higher.", "HSE06": 0.03, "HISS": 0.06, "r²SCAN": 0.02}]}, {"quantity": "the reaction energy, in eV", "methods_and_checks": ["Plane-wave PAW DFT, with waves that fade out about a cutoff of 510 eV and end at 561, the one k-point (¼, ¼, ¼) and 0.01 eV of Gaussian smearing. A learned potential proposed each route, and r²SCAN and HSE06 each relaxed its ends and its elastic band, unless a member's note says otherwise. The other hybrids are single points on HSE06's path, and the other functionals on r²SCAN's. Each member has its own lowest route, so the partner atoms can differ, as well as what the series changes. A route has a start and an end. Each is this route's own local minimum, with the reactants or the products side by side, and their lowest form can lie well under it. Against 10 measured activation energies of H₂'s reaction with dangling bonds and of the H's loss, with zero-point terms, HSE06 was 0.35 eV off on average (16% of their size). That missed our marks, but beat predicting no change between like cases. The others' mean misses were: HISS 0.36 eV (17%), r²SCAN 0.39 eV (18%). At the Si and Ge of a channel, its barriers counted from H₂ in the gas were on average 0.33 eV too low (21%), and its energies to free an H atom 0.48 eV too high (18%). Some of the measured barriers count from H₂ dissolved in the oxide, which could move that first error by 0.1 eV (6%) either way. Those are all in Si, SiGe, SiC or SiO₂, and no other material's, passivant's or step's energy was checked."], "members": [{"member": "at a depth of 1.2 Å (O92, which was bonded to three In)", "note": "In HSE06 and r²SCAN the step between the relaxed ends differs from its name, as O90–Si152 also forms. In HSE06 the program warned that an end may lie above its minimum, which would make the barrier from it too low. In HSE06 and r²SCAN an atom over 5 Å away moves by over 0.4 Å between the ends, so the energies may include a change in the stack itself. In HSE06 the path passes a well of at least 0.78 eV, so it is more than one step, and only one of its tops was climbed. In HSE06 the path dips at least 0.55 eV under its end on that side of the top, so the barrier from that dip is higher. In r²SCAN another route's start, with the reactants placed otherwise, lies 1.10 eV under this one's, so the barrier from there is that much higher. The two paths differ in whether In23–O185, Ga6–O81 and Zn55–O189 change, so some of the functionals' spread may come from that.", "r²SCAN": -0.09}, {"member": "at a depth of 2.2 Å (O134, which was bonded to two Zn and one Ga)", "note": "In r²SCAN another route's start, with the reactants placed otherwise, lies 0.13 eV under this one's, so the barrier from there is that much higher.", "HSE06": 1.03, "HISS": 1.08, "r²SCAN": 1.02}, {"member": "at a depth of 3.1 Å (O204, which was bonded to one Ga, one In and one Zn)", "note": "In HSE06 and r²SCAN the end's H₂ is stretched, so it is bound to the site and not free. In HSE06 and r²SCAN the end lies under 0.03 eV below the top, and so is hardly a minimum. In r²SCAN another route's start, with the reactants placed otherwise, lies 0.31 eV under this one's, so the barrier from there is that much higher.", "HSE06": 1.1, "HISS": 1.16, "r²SCAN": 0.94}, {"member": "at a depth of 6.3 Å (O192, which was bonded to two In and two Zn)", "note": "In HSE06 and r²SCAN the end lies under 0.03 eV below the top, and so is hardly a minimum. In r²SCAN another route's start, with the reactants placed otherwise, lies 0.07 eV under this one's, so the barrier from there is that much higher.", "HSE06": 0.71, "HISS": 0.67, "r²SCAN": 0.62}]}]}